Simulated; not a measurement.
{"series": "A metal's adatom takes a ligand from the terrace and desorbs (the metal and its face: Mo on Mo(110); the element that it takes: Cl; the atoms of that element that it already has: 2; its other ligands, which are O atoms: 0)", "what_changes": "the atoms of that element on the cell's terrace", "about": "These values are gathered from the members' own records, and the series may have further members that aren't given here. A pair of members is compared in the methods that have both. The methods disagree on it if two put it in opposite orders, each by more than any stated margin, and it's otherwise too close to tell if one is within that margin. Signs are counted likewise. A percentage is null where the mean size is within the margin. Agreement between methods doesn't show that they're right.", "quantities": [{"quantity": "the reaction energy of the ligand's uptake, to the lowest adsorbed product found, in eV", "methods_and_checks": ["Plane-wave PAW DFT on slabs in the DFT code, with no zero-point terms. A learned potential proposed the structures, r²SCAN+rVV10 converged them, and any other method is a single point on those. This sort of step hasn't been checked against measurements. In a related check of 14 measured bonds of H, O, Cl and I atoms to metals, r²SCAN+rVV10 overbound by a mean 12% (28% in the four with a halogen), where RPBE erred by 5%. RPBE has no dispersion term, so can put a state that dispersion binds, as it does a large adsorbed molecule, far too high. The methods' agreement is therefore also counted without it."], "members": [{"member": "1", "note": "Its own record lists a doubt. It counts from a form of the surface 0.15 eV below the prepared one.", "r²SCAN+rVV10": 0.88, "rev-vdW-DF2": 0.95, "RPBE": 1.02}, {"member": "4", "note": "Its own record lists a doubt.", "r²SCAN+rVV10": 0.64, "rev-vdW-DF2": 0.69, "RPBE": 0.77}, {"member": "6", "note": "Its own record lists a doubt. It counts from a form of the surface 0.13 eV below the prepared one.", "r²SCAN+rVV10": 0.37, "rev-vdW-DF2": 0.41, "RPBE": 0.4}], "agreement": {"margin": 0.03, "all methods but RPBE": {"on_each_member's_sign": {"agree": 3, "disagree": 0}, "on_each_pair's_order": {"agree": 3, "disagree": 0}}, "all methods": {"on_each_member's_sign": {"agree": 3, "disagree": 0}, "on_each_pair's_order": {"agree": 3, "disagree": 0}}, "rev-vdW-DF2 against r²SCAN+rVV10": {"on_each_member's_sign": {"agree": 3, "disagree": 0}, "on_each_pair's_order": {"agree": 3, "disagree": 0}, "mean_difference": 0.0533, "mean_absolute_difference_as_percent_of_the_mean_size": 8.5, "mean_absolute_difference_in_changes_between_members_as_percent_of_their_mean_size": 5.9}, "RPBE against r²SCAN+rVV10": {"on_each_member's_sign": {"agree": 3, "disagree": 0}, "on_each_pair's_order": {"agree": 3, "disagree": 0}, "mean_difference": 0.1, "mean_absolute_difference_as_percent_of_the_mean_size": 15.9, "mean_absolute_difference_in_changes_between_members_as_percent_of_their_mean_size": 21.6}}}, {"quantity": "the desorption energy of the lowest adsorbed product found, in eV", "methods_and_checks": ["Plane-wave PAW DFT on slabs in the DFT code, with no zero-point terms. A learned potential proposed the structures, r²SCAN+rVV10 converged them, and any other method is a single point on those. This sort of step hasn't been checked against measurements. In a related check of 14 measured bonds of H, O, Cl and I atoms to metals, r²SCAN+rVV10 overbound by a mean 12% (28% in the four with a halogen), where RPBE erred by 5%. RPBE has no dispersion term, so can put a state that dispersion binds, as it does a large adsorbed molecule, far too high. The methods' agreement is therefore also counted without it."], "members": [{"member": "1", "note": "Its own record lists a doubt.", "r²SCAN+rVV10": 5.28, "rev-vdW-DF2": 5.25, "RPBE": 3.36}, {"member": "4", "note": "Its own record lists a doubt.", "r²SCAN+rVV10": 5.45, "rev-vdW-DF2": 5.41, "RPBE": 3.35}, {"member": "6", "note": "Its own record lists a doubt.", "r²SCAN+rVV10": 4.87, "rev-vdW-DF2": 4.81, "RPBE": 2.66}], "agreement": {"margin": 0.03, "all methods but RPBE": {"on_each_member's_sign": {"agree": 3, "disagree": 0}, "on_each_pair's_order": {"agree": 3, "disagree": 0}}, "all methods": {"on_each_member's_sign": {"agree": 3, "disagree": 0}, "on_each_pair's_order": {"agree": 2, "disagree": 0, "too_close_to_tell": 1}}, "rev-vdW-DF2 against r²SCAN+rVV10": {"on_each_member's_sign": {"agree": 3, "disagree": 0}, "on_each_pair's_order": {"agree": 3, "disagree": 0}, "mean_difference": -0.0433, "mean_absolute_difference_as_percent_of_the_mean_size": 0.8, "mean_absolute_difference_in_changes_between_members_as_percent_of_their_mean_size": 5.2}, "RPBE against r²SCAN+rVV10": {"on_each_member's_sign": {"agree": 3, "disagree": 0}, "on_each_pair's_order": {"agree": 2, "disagree": 0, "too_close_to_tell": 1}, "mean_difference": -2.08, "mean_absolute_difference_as_percent_of_the_mean_size": 39.9, "mean_absolute_difference_in_changes_between_members_as_percent_of_their_mean_size": 50.0}}}, {"quantity": "the reaction energy, to the product in the gas, in eV", "methods_and_checks": ["Plane-wave PAW DFT on slabs in the DFT code, with no zero-point terms. A learned potential proposed the structures, r²SCAN+rVV10 converged them, and any other method is a single point on those. This sort of step hasn't been checked against measurements. In a related check of 14 measured bonds of H, O, Cl and I atoms to metals, r²SCAN+rVV10 overbound by a mean 12% (28% in the four with a halogen), where RPBE erred by 5%. RPBE has no dispersion term, so can put a state that dispersion binds, as it does a large adsorbed molecule, far too high. The methods' agreement is therefore also counted without it."], "members": [{"member": "1", "note": "Its own record lists a doubt. It counts from a form of the surface 0.15 eV below the prepared one.", "r²SCAN+rVV10": 6.16, "rev-vdW-DF2": 6.2, "RPBE": 4.38}, {"member": "4", "note": "Its own record lists a doubt.", "r²SCAN+rVV10": 6.09, "rev-vdW-DF2": 6.1, "RPBE": 4.11}, {"member": "6", "note": "Its own record lists a doubt. It counts from a form of the surface 0.13 eV below the prepared one.", "r²SCAN+rVV10": 5.24, "rev-vdW-DF2": 5.22, "RPBE": 3.07}], "agreement": {"margin": 0.03, "all methods but RPBE": {"on_each_member's_sign": {"agree": 3, "disagree": 0}, "on_each_pair's_order": {"agree": 3, "disagree": 0}}, "all methods": {"on_each_member's_sign": {"agree": 3, "disagree": 0}, "on_each_pair's_order": {"agree": 3, "disagree": 0}}, "rev-vdW-DF2 against r²SCAN+rVV10": {"on_each_member's_sign": {"agree": 3, "disagree": 0}, "on_each_pair's_order": {"agree": 3, "disagree": 0}, "mean_difference": 0.01, "mean_absolute_difference_as_percent_of_the_mean_size": 0.4, "mean_absolute_difference_in_changes_between_members_as_percent_of_their_mean_size": 6.5}, "RPBE against r²SCAN+rVV10": {"on_each_member's_sign": {"agree": 3, "disagree": 0}, "on_each_pair's_order": {"agree": 3, "disagree": 0}, "mean_difference": -1.98, "mean_absolute_difference_as_percent_of_the_mean_size": 33.9, "mean_absolute_difference_in_changes_between_members_as_percent_of_their_mean_size": 42.4}}}]}